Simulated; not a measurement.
{"formula": "Ga4GeSb2Te", "space_group": "I-42m", "property": "point defect", "of": {"defect": "interstitial H"}, "method": {"name": "r²SCAN+rVV10 supercell at one k-point, searched from several starting structures in PBEsol, corrected for its size, and set against HSE06's band edges", "program": "VASP 6.6.1, with our DFT code for the band edges and the permittivity, and pydefect 0.10.1 for the correction", "known_error": "Hydrogen's levels were 0.07 eV from measured ones on average in eight semiconductors; formation energies were 0.5 eV off for Schottky and Frenkel pairs, nearly all in halides, and a like calculation of neutral oxygen vacancies was 0.8 eV off."}, "notes": ["Charges from +1 to −1 were calculated, in a supercell of 48 atoms whose images lie 11.3 Å apart. There, at one mean-value k-point, away from Γ, VASP relaxed 13 defect structures with PBEsol, and then, with r²SCAN+rVV10, the best at each charge that the defect held. A relaxation stops, often at its first step in the second functional, once it is predicted to gain under 4 meV more in the first or 8 meV in the second, and that gain is counted. One that runs out of steps may have up to 50 meV left. The size correction (after Kumagai and Oba) uses a static permittivity of 16.1 to 16.5 by axis.", "H₂ is taken as no richer than at 1000 K and 1 bar, and all else is at 0 K.", "Only its likeliest places were calculated, so a lower one may have been missed. Only the nearest neighbours are listed, so longer bonds may be left out.", "The remaining notes are on the crystal's structure and ground state.", "The ground state's two gaps alone don't show whether spin–orbit coupling has inverted the bands.", "Without spin–orbit coupling, a narrow gap in r²SCAN+rVV10 of a compound of Sb, Te, Hg or Tl can be too wide as well as too narrow.", "With spin–orbit coupling a gap in r²SCAN+rVV10 is usually too narrow, unless the bands are inverted, so it needn't be nearer the real one than the gap without."], "values": {"host_band_gap_eV": 0.91, "stable_charges": [1, -1], "transition_levels": [{"charges": "+1/-1", "above_valence_band_eV": 0.4, "below_conduction_band_eV": 0.51}], "formation_energy_with_fermi_level_at_valence_band_top_eV": {"+1": 1.26, "-1": 2.06}, "formation_energy_with_fermi_level_in_mid_gap_eV": 1.6, "growth_for_these_energies": {"favours_the_defect": "most", "chemical_potentials_from_elements_at_0_K_eV": {"H": -0.71}, "in_equilibrium_with": ["H₂ gas at 1000 K and 1 bar"]}}, "structure": {"cell": {"a": 6.022, "c": 12.047}, "sites": [["Ga", "8i", 0.228, 0.228, 0.1223], ["Ge", "2a", 0, 0, 0], ["Sb", "4d", 0, 0.5, 0.25], ["Te", "2b", 0, 0, 0.5]], "relaxed_in": "r²SCAN+rVV10", "starting_structure": "a calculated one, made by putting other elements into a structure from the Materials Project or the Crystallography Open Database and relaxing it with the learned potential PET-OMat"}, "ground_state": {"method": "r²SCAN+rVV10", "program": "our DFT code", "energy_above_hull_meV_per_atom": 5, "magnetic_order": "none"}, "notes_on_the_results": {"notes": ["Aligned by the mean electrostatic potential, HSE06's valence-band top lies 0.13 eV below r²SCAN+rVV10's, and its conduction-band bottom 0.23 eV above r²SCAN+rVV10's, whose gap is 0.55 eV with the supercell's settings. These values leave out spin–orbit coupling, which narrows the ground state's gap by 0.19 eV. Unless it is said below, a deep level stays put while those edges move, so its depth changes by that edge's shift.", "The level (+1/−1) takes more than one electron at once (negative U), and there the charge 0 lies 0.39 eV higher by a hydrogen-like estimate.", "At a charge of +1, it has 1 Ge at 1.62 Å and 1 Ga at 1.71 Å. At a charge of −1, it has 2 Ga at 1.77 Å."]}, "run_times": {"this_property": ["Our DFT code, r²SCAN single point, 2 runs (8 atoms): 8 s (75 k-points) and 9 s (200 k-points) on 4 vCPUs (Intel Xeon).", "Our DFT code, r²SCAN single point with band energies, 3 runs (8 atoms, 5×5×5 k-mesh): from 9 s (bands at 4 k-points) to 20 s (bands at 70 k-points) on 4 vCPUs (Intel Xeon), summing to 39 s.", "Our DFT code, HSE06 single point with band energies (8 atoms, 75 k-points, bands at 1 k-point): 53 s on 16 vCPUs (AMD EPYC).", "Our DFT code, r²SCAN DFPT Γ-point phonons, permittivity and Born charges with their ground state (8 atoms, 200 k-points, further k-points of its own for the field's response): 2.4 min on 16 vCPUs (Intel Xeon).", "pydefect, finite-size charge corrections, 13 runs: 2 to 4 s each on 4 vCPUs (AMD EPYC), summing to 36 s.", "Its runs, timed or not, include those on the perfect crystal, and any on an element, but not those behind its hull of competing phases."]}}